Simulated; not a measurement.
{"formula": "HgTe", "space_group": "Fm-3m", "property": "electron–phonon coupling and superconductivity", "method": {"name": "An attempt at harmonic phonons and their coupling to the electrons by linear response in PBEsol, with spin–orbit coupling, and then at the isotropic Eliashberg equations, with an assumed μ* of 0.13, the conventional value (arXiv:cond-mat/9604124), which we take at the phonons' root mean square energy", "program": "dft"}, "notes": ["The second relaxation and the linear response have no dispersion forces.", "The second relaxation has no spin–orbit coupling.", "It's in PBEsol since the DFT code's linear response in r²SCAN doesn't take spin–orbit coupling.", "The remaining notes are on the crystal's structure and ground state.", "A real form can lie above another if it is made at high pressure or temperature. DFT can also misrank two forms, as r²SCAN puts rutile above anatase, and hcp Co above bcc."], "caution": "Some of these results are doubtful; see the notes after them.", "structure": {"cell": {"a": 6.045}, "sites": [["Hg", "4a", 0, 0, 0], ["Te", "4b", 0.5, 0.5, 0.5]], "relaxed_in": "r²SCAN+rVV10", "starting_structure": "a calculated one from the Materials Project"}, "values": {"electron_phonon_coupling_lambda": null, "superconducting_temperature_K": null}, "ground_state": {"method": "r²SCAN+rVV10", "program": "dft", "energy_above_hull_meV_per_atom": 94, "magnetic_order": "none"}, "notes_on_the_results": {"notes": ["No value is given. In PBEsol it has an imaginary harmonic phonon, of 2.7i meV at q = (0.33, 0.33, 0) in the reciprocal axes of the cell that is given. The crystal may distort, or be held by its atoms' own motion, or the functional may be wrong. A mode this small can also come from too few k-points. In that phonon, Te has 95% of the atoms' mean square displacement. Of the mean square motion between Te and its nearest neighbours (Hg), 37% is along the bonds and the rest across them. The run stops at the first phonon past about 2.5i meV, so any that it hadn't reached may be more strongly imaginary. There were 4 runs, in which the phonons' mesh, the k-points and the Fermi surface's mesh stood for supercells of the following widths. At 13, 38 and 102 Å, some phonons came out imaginary between the calculated wavevectors. At 17, 34 and 110 Å, the same happened. At 21, 42 and 110 Å, some phonons came out imaginary between the calculated wavevectors, and λ was 1.03. At 25, 51 and 110 Å, a calculated phonon was imaginary, at 2.7i meV. The last run that gave numbers is the one at 21, 42 and 110 Å.", "The run's numbers follow all the same. They may be far off.", "The DFT code relaxed the crystal again in PBEsol, where its volume is 2.1% smaller. Linear response gave its harmonic phonons and their coupling to the electrons, with spin–orbit coupling, on a mesh that stands for a supercell 21 Å wide. The electrons' smearing of 0.4 eV, with which the phonons were calculated, can hide a weak charge-density wave. For the sums over the Fermi surface, the phonons and their coupling were interpolated onto a much denser mesh.", "Coupling: λ = 1.03, with 0.55 states per eV per atom at PBEsol's Fermi level. The phonons that couple have a logarithmic mean of 6.0 meV and a root mean square of 7.5 meV, so λ⟨ω²⟩ = 59 meV². That product goes inversely as the mass of the atoms that move, so it weighs light atoms most, and compares the strength of scattering only between crystals of like masses. The highest phonon is 15.8 meV.", "Phonons under 5.4 meV give half of λ. By wavevector, the 26% of the zone that couples most strongly gives half. The three lowest of the 6 branches give 71%. By the atoms that move, Hg gives 0.37 and Te gives 0.66.", "Transition: the isotropic Eliashberg equations give 4.3 K with an assumed repulsion of μ* = 0.13 at the phonons' root mean square energy, 5.1 K with 0.10 and 3.5 K with 0.16. McMillan's formula gives 4.4 K, and Allen and Dynes's 4.6 K.", "The anisotropic equations, which let the gap vary over the Fermi surface as it can in a clean crystal, and follow the density of states away from the Fermi level, give 4.8 K. At a quarter of that temperature, the middle 90% of the states at the Fermi level have gaps of 0.57 to 1.04 meV, a spread of 62% of their mean.", "The coupling makes the electrons 1 + λ = 2.03 times as heavy, and with that their heat capacity over the temperature is γ = 5.30 mJ/(mol K²) per formula unit. The bands alone give a plasma energy of E = 6.5 eV and a Fermi speed of v = 0.89 × 10⁶ m/s, in the mean over directions. Without defects, the London penetration depth is then ħc√(1 + λ)/E = 43 nm. Mitrović's fit gives a superconducting gap of Δ = 0.711 meV for the isotropic transition, and so a coherence length of ħv/(πΔ(1 + λ)) = 130 nm.", "With an eighth of the points on the mesh for the Fermi surface, λ comes out 1% higher, and the transition within 0.1 K. The full mesh's density of states is within 3% of the converged one. These numbers are from the run at 21, 42 and 110 Å. The usual correction of the interpolated phonons, from the Fermi surface's mesh, couldn't be had, so they are interpolated plainly, which can put λ a fifth or more off.", "The remaining notes are on the crystal's structure and ground state.", "The crystal lies 94 meV per atom above another structure of this formula, a measured one (COD 1537778) in space group F-43m."], "on_the_method": {"known_error": "In our tests on 11 heavy superconductors it gave 0.4 to 3.4 times the measured transition temperatures, and typically 0.8 times. Those runs had passed the checks that this one failed."}}, "run_times": {"this_property": ["PBEsol single point (2 atoms, 6×6×6 k-mesh): 5 s on 4 vCPUs (AMD EPYC).", "PBEsol relaxation, 2 runs (2 atoms, 4 steps): 7 s (12×12×12 k-mesh) and 9 s (16×16×16 k-mesh) on 4 vCPUs (AMD EPYC).", "PBEsol+SOC DFPT electron–phonon coupling with its ground state, Boltzmann resistivity and Eliashberg equations, stopped early after an imaginary phonon (2 atoms, 9×9×9 k-mesh, 3×3×3 q-mesh): 5.7 min on 16 vCPUs (AMD EPYC).", "PBEsol+SOC DFPT electron–phonon coupling with its ground state, Boltzmann resistivity and Eliashberg equations, stopped early after an imaginary phonon, 2 runs (2 atoms): 7.4 min (8×8×8 k-mesh, 4×4×4 q-mesh) and 12 min (12×12×12 k-mesh, 6×6×6 q-mesh) on 60 vCPUs (Intel Xeon).", "PBEsol+SOC DFPT electron–phonon coupling with its ground state, Boltzmann resistivity and Eliashberg equations (2 atoms, 10×10×10 k-mesh, 5×5×5 q-mesh, 26×26×26 fine k- and q-mesh): 22 min on 60 vCPUs (Intel Xeon).", "Together these used 42 vCPU-hours."]}}